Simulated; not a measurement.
{"title": "Diffusion of Sc through Cu, by vacancies", "series": ["Guests in Cu, on the host's site", "Sc in elemental metals, on the host's site"], "method": "Plane-wave PAW DFT in our DFT code, in a neutral periodic cell of the ideal crystal, of fixed size, at 0 K, with no zero-point energy or spin–orbit coupling. The learned potential PET-MAD-S 1.6 proposed starting structures, and gives none of the values. r²SCAN relaxed them with quicker settings: a 2×2×2 k-mesh, a smearing of 0.2 eV, coarser grids, larger cores for a host's late metals, and plane waves that fade out around 390 eV. r²SCAN's energies are single points at those structures, on a 6×6×6 mesh (interpolated from a coarser one) with that cutoff at 450 eV and a search for lower electronic and magnetic states, and are extrapolated from a smearing of 0.1 eV to none. PBEsol, RPBE and optB86b-vdW gave single points on the coarse mesh, with spin only where r²SCAN has moments and with those structures stretched to each one's own lattice, and take r²SCAN's correction for the mesh.", "search": "The potential found 3 forms and tried 34 paths between them. r²SCAN then made 4 relaxations, screened the saddles that could matter by single points, and made 3 climbing-image elastic bands, from bent starts. No saddle's vibrations were calculated. The search allows one vacancy, within 4.6 Å of the guest, and at most one host atom on a wrong site, so it leaves out clusters of vacancies. This is diffusion through the perfect lattice, while in a real film grain boundaries are often much faster.", "definitions": "The migration barrier is the highest saddle of the lowest path found on which the guest can travel without end, over the defect's lowest form. The pair has to travel as a whole, so the vacancy must also get round the guest, or leave it and come back. A binding energy is positive where the two attract. The activation energies are the highest saddle over the lone guest on its site, with and without the cost of making the vacancy, and hold at low temperature while few guests are paired. But where a vacancy costs less than the binding energy, most guests on these sites are paired in equilibrium, so the one with equilibrium vacancies counts from the pair, and equals the migration barrier. Clusters aren't allowed for. A guest that prefers another sort of site has to pay that difference too. A removed host atom joins the host. A relaxation volume is by how much the defect would swell a free crystal, and directions are on the conventional cell's three axes.", "known_errors": "Against measurements, the main method's activation energies were 7% off on average (0.23 eV, and at worst 32% too low, for Pt in Pt) for self-diffusion in 9 metals, and 6% off on average (0.22 eV, and at worst 17% too high, for Al in Zr) for 14 solutes in Ni, W, Ti and Zr. Differences between guests in one host were off by 0.28 eV, which is 74% of their mean size, and 10 of the 11 over 0.3 eV had the right sign. That misses our mark for the differences. The barrier wasn't checked apart from the other terms. In tests, a final mesh 1.6 times as dense moved 9 barriers by 0.01 eV on average (0.4% of their size, and 0.03 eV at most), and 21 vacancies' formation energies by 0.03 eV on average (1.4% of their size, and 0.13 eV at most). Cells of twice the size moved 14 barriers by 0.09 eV on average (3.0% of their size, and 0.39 eV at most), and 12 vacancies' formation energies by 0.07 eV on average (2.3% of their size, and 0.29 eV at most). VASP in our DFT code's place moved 7 barriers by 0.01 eV on average (0.3% of their size, and 0.02 eV at most), and 4 vacancies' formation energies by 0.01 eV on average (0.3% of their size, and 0.02 eV at most). The search can miss a lower path or form. Of 53 routes that a test searched again, twice as hard and with other potentials, 4 ended with a saddle or a resting form over 0.1 eV lower, and 2 with one that much higher, by up to 23% of the barrier. Binding energies are less sure in proportion. The denser mesh moved 7 of them by 0.03 eV on average (9% of their size, and 0.06 eV at most), and the larger cells moved 10 by 0.04 eV (10%, and 0.14 eV at most).", "host": {"name": "Cu", "structure": "face-centred cubic", "space_group": "Fm-3m (225)", "r²SCAN lattice constants, Å": [3.576, 3.576, 3.576], "r²SCAN bulk modulus, GPa": 162, "supercell": "108 sites, at least 10.73 Å from their images"}, "values": {"migration barrier, eV": {"r²SCAN": 0.73, "PBEsol": 0.75, "RPBE": 0.59, "optB86b-vdW": 0.65}, "vacancy's formation energy, eV": {"r²SCAN": 1.16, "PBEsol": 1.25, "RPBE": 0.96, "optB86b-vdW": 1.14}, "activation energy with equilibrium vacancies, eV": {"r²SCAN": 1.61, "PBEsol": 1.71, "RPBE": 1.36, "optB86b-vdW": 1.56}, "binding energy of the lowest pair, eV": {"r²SCAN": 0.28, "PBEsol": 0.28, "RPBE": 0.2, "optB86b-vdW": 0.23}, "activation energy at a fixed concentration of vacancies, eV": {"r²SCAN": 0.45, "PBEsol": 0.46, "RPBE": 0.39, "optB86b-vdW": 0.42}, "r²SCAN binding energy of a pair 4.38 Å apart, partly with the quicker settings, eV": 0.04, "the path's highest hop that moves the guest": {"in which": "the guest moves 1.8 Å", "its top over the lowest pair, eV": {"r²SCAN": 0.23, "PBEsol": 0.23, "RPBE": 0.23, "optB86b-vdW": 0.23}}, "directions": "That barrier is for travel in all three dimensions.", "agreement": "r²SCAN, PBEsol, RPBE and optB86b-vdW put the migration barrier from 0.59 to 0.75 eV, a spread of 22% of r²SCAN's value."}, "rates": {"about": "Each is log₁₀ of a rate in s⁻¹, as ν exp(−E/kT) with that functional's energy. ν is 3.1 THz, the frequency in a sine-shaped well of the limiting hop's r²SCAN height, length and mass. That leaves out the entropy and the number of equivalent hops, which can add two or more decades, and an error of 0.1 eV is 0.75 decades at 400 °C.", "one pair's passages over the highest saddle": {"100 °C": {"r²SCAN": 2.6, "PBEsol": 2.4, "RPBE": 4.5, "optB86b-vdW": 3.7}, "400 °C": {"r²SCAN": 7.0, "PBEsol": 6.9, "RPBE": 8.0, "optB86b-vdW": 7.6}, "800 °C": {"r²SCAN": 9.1, "PBEsol": 9.0, "RPBE": 9.7, "optB86b-vdW": 9.4}}, "one guest atom's, with equilibrium vacancies": {"100 °C": {"r²SCAN": -9.3, "PBEsol": -10.7, "RPBE": -5.8, "optB86b-vdW": -8.6}, "400 °C": {"r²SCAN": 0.4, "PBEsol": -0.3, "RPBE": 2.3, "optB86b-vdW": 0.8}, "800 °C": {"r²SCAN": 4.9, "PBEsol": 4.4, "RPBE": 6.1, "optB86b-vdW": 5.1}}}, "the lowest form, in r²SCAN": {"form": "The guest is on a site of Cu, 0.36 Å from its centre. Empty site: Cu (2.2 Å from the guest).", "guest's nearest atoms' distances, Å": {"Cu": [2.55, 2.55, 2.55, 2.55, 2.62, 2.62, 2.74, 2.74, 2.74, 2.74, 2.85, 3.25, 3.25]}, "guest's Bader charge, e": 1.55, "guest's Bader volume, Å³": 10.3, "guest's moment, μB": 0.0, "relaxation volume, Å³": 5.0, "atoms around the guest (x y z from it, Å)": "Cu 1.61 -1.95 -0.29; Cu -0.29 -1.95 1.61; Cu 1.61 1.95 -0.29; Cu -0.29 1.95 1.62; Cu 1.58 0.00 -2.09; Cu -2.09 0.00 1.59; Cu -2.05 -1.81 -0.23; Cu -0.23 -1.81 -2.05; Cu -0.23 1.81 -2.05; Cu -2.05 1.81 -0.23; Cu -2.02 0.00 -2.02; Cu 3.24 0.00 -0.23; Cu -0.23 0.00 3.24"}, "the highest saddle, in r²SCAN": {"on a hop in which": "an atom of Cu moves 2.41 Å", "that atom's nearest atoms' distances, Å": {"Cu": [2.33, 2.34, 2.35, 2.35, 2.71, 2.77, 2.78, 2.78], "Sc": [3.0]}, "guest's nearest atoms' distances, Å": {"Cu": [2.55, 2.55, 2.56, 2.57, 2.63, 2.63, 2.72, 2.73, 2.74, 2.74, 2.82, 3.0, 3.31]}, "guest's Bader charge, e": 1.55, "guest's Bader volume, Å³": 10.0, "guest's moment, μB": 0.0, "relaxation volume, Å³": 6.8, "atoms around the guest (x y z from it, Å)": "Cu 1.68 1.90 -0.20; Cu -0.25 -1.94 1.63; Cu 1.66 -1.94 -0.26; Cu -0.38 1.95 1.62; Cu -2.09 -0.02 1.58; Cu 1.63 0.00 -2.06; Cu -0.17 1.80 -2.04; Cu -2.01 -1.83 -0.23; Cu -2.04 1.81 -0.25; Cu -0.18 -1.82 -2.05; Cu -1.96 -0.01 -2.02; Cu 1.57 0.91 2.38; Cu 3.30 0.00 -0.20; Cu -0.35 -0.05 3.31"}, "path": {"about": "Energies here are r²SCAN's with the quicker settings, over form A, which is the lowest with the final ones. These hops can be repeated without end, and each round advances the guest by 1.26 Å along [0 1 -1] on average.", "forms": {"A": {"energy, eV": 0.0, "form": "The guest is on a site of Cu, 0.36 Å from its centre. Empty site: Cu (2.2 Å from the guest)."}, "B": {"energy, eV": 0.24, "form": "The guest is on a site of Cu, 0.02 Å from its centre. Empty site: Cu (4.4 Å from the guest)."}}, "hops": [{"from": "A", "to": "B", "in which": "an atom of Cu moves 2.41 Å", "top, eV": 0.74}, {"from": "B", "to": "A", "in which": "an atom of Cu moves 2.41 Å", "top, eV": 0.74}, {"from": "A", "to": "A", "in which": "the guest moves 1.8 Å", "top, eV": 0.22}]}, "run_times": ["r²SCAN relaxation of the perfect supercell, in our DFT code (108 atoms): 44 s on 16 vCPUs (AMD EPYC).", "r²SCAN single points at the full cutoff, on the fine mesh with a search for lower electronic states, and on the coarse mesh, in our DFT code, 2 runs (107 to 108 atoms): 1,028 to 1,082 s each on 16 vCPUs (AMD EPYC).", "single points in PBEsol, RPBE, optB86b-vdW, in our DFT code, 2 runs (107 to 108 atoms): 155 to 160 s each on 8 vCPUs (AMD EPYC).", "relaxations of a reference crystal or molecule in each functional, in our DFT code, 4 runs (1 to 2 atoms): 7 to 20 s each on 8 vCPUs (AMD EPYC).", "a search for forms and paths with the learned potential PET-MAD-S 1.6, which only proposes structures (107 atoms): 502 s on 8 vCPUs (AMD EPYC).", "a stretch of the search for the lowest path, which is many r²SCAN relaxations and elastic bands, in our DFT code (107 atoms): 42 s on one H100.", "r²SCAN single points at the full cutoff, on the fine mesh with a search for lower electronic states, and on the coarse mesh, in our DFT code, 4 runs (107 to 108 atoms): 38 to 42 s each on one H100.", "single points in PBEsol, RPBE, optB86b-vdW, in our DFT code, 2 runs (107 to 108 atoms): 15 to 21 s each on one H100.", "a search for single sites' forms with the learned potential PET-MAD-S 1.6, which only proposes structures, 2 runs (107 to 108 atoms): 57 to 131 s each on 4 vCPUs (AMD EPYC, Intel Xeon).", "r²SCAN relaxations of one site, in our DFT code, 2 runs (107 to 108 atoms): 48 to 74 s each on 8 vCPUs (AMD EPYC, AMD EPYC 9755)."]}